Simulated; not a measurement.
{"formula": "Hf3TiO8", "space_group": "I-42m", "property": "point defect", "of": {"defect": "Nb on Hf's site", "site": ["Hf", "4d", 0, 0.5, 0.25]}, "method": {"name": "r²SCAN supercell at one k-point, searched from several starting structures in PBEsol, relaxed in VASP, given its energies by single points in our DFT code, corrected for its size, and set against HSE06's band edges", "program": "VASP 6.6.1 for the supercells' structures, with our DFT code for their energies, our DFT code for the band edges and the permittivity, and pydefect 0.10.1 for the correction", "known_error": "Twenty donors' levels were 0.15 eV from measured ones on average, but the seven deeper than 0.1 eV were 0.4 off and the worst 1.4; formation energies were 0.5 eV off for Schottky and Frenkel pairs, nearly all in halides, and a like calculation of neutral oxygen vacancies was 0.8 eV off. All those tests but the oxygen vacancies' had VASP's energies for the supercells, and not our DFT code's. The cells weren't relaxed again in our DFT code, which would usually change the energies only slightly. A capture's relaxation and emission peak are more sensitive to that."}, "notes": ["Where Nb has a partly filled d or f shell, its levels are less sure, since r²SCAN misplaces such a shell.", "The remaining notes are on the crystal's structure and ground state.", "In a wide-gap oxide of Ti, V, Nb, Ta, Mo or W, the gap in r²SCAN is typically 0 to 15% below the measured edge of absorption, by our tests."], "caution": "Some of these results are doubtful; see the notes after them.", "structure": {"cell": {"a": 5.012, "c": 10.408}, "sites": [["Hf", "2a", 0, 0, 0], ["Hf", "4d", 0, 0.5, 0.25], ["Ti", "2b", 0, 0, 0.5], ["O", "8i", 0.208, 0.208, 0.1572], ["O", "8i", 0.2238, 0.2238, 0.4084]], "relaxed_in": "r²SCAN", "starting_structure": "an ordered model of a disordered alloy, made by putting other elements into a structure from the Materials Project or the Crystallography Open Database and relaxing it with the learned potential PET-OMat"}, "values": {"host_band_gap_eV": 5.16, "stable_charges": [1, 0, -1], "further_charges_may_be_stable": true, "transition_levels": [{"charges": "+1/0", "above_valence_band_eV": 4.07, "below_conduction_band_eV": 1.09}, {"charges": "0/-1", "above_valence_band_eV": 4.48, "below_conduction_band_eV": 0.68}], "formation_energy_with_fermi_level_at_valence_band_top_eV": {"+1": -3.49, "0": 0.58, "-1": 5.05}, "formation_energy_with_fermi_level_in_mid_gap_eV": -0.91, "growth_for_these_energies": {"favours_the_defect": "most", "chemical_potentials_from_elements_at_0_K_eV": {"Nb": -2.4, "Hf": -5.24}, "in_equilibrium_with": ["the phases into which the crystal would decompose, in its place", "solid HfO₂ from the Materials Project", "solid Ti₁₅NbO₃₂ from the Materials Project"]}, "unpaired_electrons": {"+1": 0, "0": 1, "-1": 2}, "capture_of_a_carrier": {"charge_before": 0, "captures": "hole", "zero_phonon_line_eV": 4.06, "relaxation_energy_eV": null, "mean_phonon_energy_meV": null, "huang_rhys_factor": null, "classical_barrier_to_nonradiative_capture_eV": null, "emission_peak_if_radiative_eV": null, "emission_width_at_300_K_eV": null}}, "ground_state": {"method": "r²SCAN", "program": "our DFT code", "energy_above_hull_meV_per_atom": 35, "magnetic_order": "none"}, "notes_on_the_results": {"notes": ["Charges from +1 to −3 were calculated, in a supercell of 60 atoms whose images lie 9.5 Å apart. There, at one mean-value k-point, away from Γ, VASP relaxed 20 defect structures with PBEsol, and then, with r²SCAN, the best at each charge that the defect held. A relaxation stops, often at its first step in the second functional, once it is predicted to gain under 4 meV more in the first or 8 meV in the second, and that gain is counted. One that runs out of steps may have up to 50 meV left. The size correction (after Kumagai and Oba) uses a static permittivity of 17 to 56 by axis. Of two sites it is on the one that is lowest at a charge of +1, by 0.34 eV in PBEsol. Its other charges were started only there, and on another site its levels may differ.", "Aligned by the mean electrostatic potential, HSE06's valence-band top lies 0.67 eV below r²SCAN's, and its conduction-band bottom 0.64 eV above r²SCAN's, whose gap is 3.84 eV with the supercell's settings. These values leave out spin–orbit coupling, which hardly changes the ground state's gap. Unless it is said below, a deep level stays put while those edges move, so its depth changes by that edge's shift.", "The formation energies and levels are from single points in our DFT code with r²SCAN, at the same k-point, on the structures that VASP relaxed: the perfect cell's and the defect's at charges of +1, 0, −1, −2 and −3. The elements' energies are our DFT code's too, as the chemical potentials are. The structures, the spins, the orbitals that decide which states count and the relaxation that follows a capture are VASP's. So are r²SCAN's own gap and band edges above, and the energy by which the perfect crystal traps a carrier, which therefore compares only roughly with the energies here.", "At a charge of +1, it has 8 O at 1.94 to 2.48 Å, where Hf had 8 O at 2.04 to 2.43 Å. At a charge of 0, with one unpaired electron and 85% of the atoms' spin on one Nb, it has 8 O at 2.01 to 2.52 Å, where Hf had 8 O at 2.04 to 2.43 Å. At a charge of −1, with two unpaired electrons and 87% of the atoms' spin on one Nb, it has 8 O at 2.13 to 2.46 Å, where Hf had 8 O at 2.04 to 2.43 Å. At a charge of −3, with four unpaired electrons and 43% of the atoms' spin on one Nb, it has 8 O at 2.12 to 2.45 Å, where Hf had 8 O at 2.04 to 2.43 Å.", "These energies put the crystal 35 meV per atom above its competing phases of other formulas, so it is taken as level with them, which narrows the chemical potentials' range or fixes them.", "At a charge of 0 the defect can capture a hole from the valence-band top, which frees 4.06 eV. The energy that the atoms then give to phonons is too sensitive to the small forces that were left on the initial structure, so it isn't given, and nor is what follows from it. Any error in HSE06's gap passes into these energies. The hole is taken from its band's edge, though by this method it first traps itself in this crystal, by 0.51 eV, which would lower the zero-phonon line by as much.", "At a charge of −3, but for the move of the conduction-band bottom to HSE06's, electrons are bound hardly more deeply than in the perfect crystal, if at all, and may lie on the host. So that charge isn't counted. Whether a charge more negative than −1 is stable isn't known, since that turns on an energy that this method can't give.", "These numbers aren't settled, and are only for information. With the Fermi level at the valence-band top, the formation energy came out at 9.76 eV at a charge of −2 and 14.41 eV at −3. Counted from the valence-band top, the runs put the level (−1/−3) at 4.68 eV.", "O₂ is taken as no richer than at 1000 K and 1 bar, and all else is at 0 K. With the Fermi level less than 3.49 eV above the valence-band top, or less than 0.10 eV below the conduction-band bottom, its energy is below zero, so it would form until it had pushed the Fermi level back.", "By this method, the last electron at a charge of −1 is bound hardly more deeply, if at all, than one that traps itself in the perfect crystal, which gains 0.86 eV with its self-interaction avoided. So it may belong or pass to the host, and that charge may not be stable. Each charge's spin was chosen in PBEsol, at a k-point that splits degenerate levels, so a higher one may be the true one. Only the nearest neighbours are listed, so longer bonds may be left out. In such a compound of Ti, HSE06's gap may be too wide as well as too narrow, and the levels' depths err with it. The edges' error also passes into the formation energies of charged states, and of those with a shallow or localised carrier."]}, "run_times": {"this_property": ["Our DFT code, HSE06 single point with band energies (12 atoms, 75 k-points, bands at 5 k-points): 58 s on 16 vCPUs (AMD EPYC).", "Our DFT code, r²SCAN single point with band energies (12 atoms, 147 k-points, bands at 4 k-points): 11 s on 4 vCPUs (AMD EPYC).", "Our DFT code, r²SCAN DFPT Γ-point phonons, permittivity and Born charges with their ground state (12 atoms, 75 k-points, 75-point k-mesh for the density and further k-points of its own for the field's response): 20 s on 16 vCPUs (AMD EPYC).", "Our DFT code, r²SCAN DFPT Γ-point phonons with their ground state (12 atoms, 288 k-points): 49 s on 16 vCPUs (AMD EPYC).", "pydefect, finite-size charge corrections, 24 runs: 2 to 3 s each on 4 vCPUs, summing to 55 s.", "Our DFT code, r²SCAN single point, 6 runs (60 atoms, 1 k-point): from 17 s to 55 s (spin-polarised, charged cell) on 4 vCPUs (Intel Xeon), summing to 3.1 min.", "Its runs, timed or not, include those on the perfect crystal, and any on an element, but not those behind its hull of competing phases."]}}